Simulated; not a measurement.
{"series": "interstitial H beside site 207 in a stack of Al₂O₃ on GaN(0001), and in stacks of the same bonding, by the channel's share of Al", "what_changes": "the channel's share of Al", "about": "These values are gathered from the members' own records, and the series may have further members that aren't given here. A pair of members is compared in the methods that have both. The methods disagree on it if two put it in opposite orders, each by more than any stated margin, and it's otherwise too close to tell if one is within that margin. Signs are counted likewise. A percentage is null where the mean size is within the margin. Agreement between methods doesn't show that they're right.", "quantities": [{"quantity": "the formation energy of charge +1, in eV, with atoms exchanged with their elements and the Fermi level at the valence edge that each member names", "methods_and_checks": [{"for": ["0%: interstitial H, 2.6 Å into the amorphous Al₂O₃ from interface 1, the Ga face, (0001), of GaN under Al₂O₃ (started beside O207), from the valence edge of GaN"], "about": "Plane-wave PAW DFT, with waves that fade out about a cutoff of 510 eV and end at 561, the one k-point (¼, ¼, ¼) and 0.01 eV of Gaussian smearing. The meta-GGA r²SCAN and the screened hybrid HSE06 each relaxed all the atoms, at a fixed lattice. Each cell is a periodic stack of 200 to 350 atoms or so, and a charge's images are corrected for in a model of layered dielectrics. Each charge has the lowest form that a search found near that site with the charge kept at the defect. Where a level lies outside the stack's gap, one of its charges is only metastable, and may lie several eV over a form that gives its carrier to the bands. A layer's band edges are calculated apart, in the same functional on a k-mesh, and lined up by the potential at its inner atoms. They are the bulk material's, and lack a thin layer's confinement, though a monolayer's are those of the lone sheet. A crystal's have r²SCAN's shift from spin–orbit coupling, which nothing else has, and a glass's lie in the tails of its bands. Against 10 measured levels of dangling bonds at Si and SiC under SiO₂, HSE06 was 0.58 eV off on average (28% of the gap). That failed our check, as it did no better between like cases than predicting no change. On Si its +1/0 levels were on average 0.31 eV too low (28%), and its 0/−1 levels 0.13 eV too high (12%). On SiC those of a C adatom over a second-layer C, which may not be the measured centre, were 2.01 eV too high (62%). On the hollow site, which was tried afterwards, its +1/0 level was 0.43 eV too low (13%), and its 0/−1 level 0.92 eV too high (28%). Against 46 measured levels of main-group defects in bulk crystals, placed in the middle of such stacks' channels, HSE06 gave a value for 43, and was 0.13 eV off on average (7% of the gap). That missed our marks, but beat predicting no change between like cases. Against 24 measured levels of transition metals placed likewise, HSE06 was 0.18 eV off on average (13% of the gap). That passed our check. Against 9 measured levels in insulators, which are less surely assigned, HSE06 gave a value for 7, and was 0.54 eV off on average (8% of the insulator's calculated gap), mostly too low. That missed our marks, but beat predicting no change between like cases. Against 36 measured valence offsets at insulators, HSE06 was 0.73 eV off on average (36% of their size), mostly too low. That missed our marks, but beat predicting no change between like cases. HSE06's isotropic hyperfine couplings were a median of 22% from 9 measured ones. That missed our marks, but beat predicting no change between like cases. On Al₂O₃ on GaN(0001): The disorder of so small a cell leaves a built-in field of about 0.9 V/nm in the film, in HSE06, which shifts its levels with depth. The Al₂O₃ has partly ordered, following the crystal, with its O in five planes, so it is no true glass, though its band edges are taken as the glass's."}, {"for": ["25%: interstitial H, 5.3 Å into the amorphous Al₂O₃ from interface 1, the Ga face, (0001), of Al₀.₂₅Ga₀.₇₅N under Al₂O₃ (started beside O207), from the valence edge of Al₀.₂₅Ga₀.₇₅N"], "about": "Plane-wave PAW DFT, with waves that fade out about a cutoff of 510 eV and end at 561, the one k-point (¼, ¼, ¼) and 0.01 eV of Gaussian smearing. The meta-GGA r²SCAN and the screened hybrid HSE06 each relaxed all the atoms, at a fixed lattice. Each cell is a periodic stack of 200 to 350 atoms or so, and a charge's images are corrected for in a model of layered dielectrics. Each charge has the lowest form that a search found near that site with the charge kept at the defect. Where a level lies outside the stack's gap, one of its charges is only metastable, and may lie several eV over a form that gives its carrier to the bands. A layer's band edges are calculated apart, in the same functional on a k-mesh, and lined up by the potential at its inner atoms. They are the bulk material's, and lack a thin layer's confinement, though a monolayer's are those of the lone sheet. A crystal's have r²SCAN's shift from spin–orbit coupling, which nothing else has, and a glass's lie in the tails of its bands. Against 10 measured levels of dangling bonds at Si and SiC under SiO₂, HSE06 was 0.58 eV off on average (28% of the gap). That failed our check, as it did no better between like cases than predicting no change. On Si its +1/0 levels were on average 0.31 eV too low (28%), and its 0/−1 levels 0.13 eV too high (12%). On SiC those of a C adatom over a second-layer C, which may not be the measured centre, were 2.01 eV too high (62%). On the hollow site, which was tried afterwards, its +1/0 level was 0.43 eV too low (13%), and its 0/−1 level 0.92 eV too high (28%). Against 46 measured levels of main-group defects in bulk crystals, placed in the middle of such stacks' channels, HSE06 gave a value for 43, and was 0.13 eV off on average (7% of the gap). That missed our marks, but beat predicting no change between like cases. Against 24 measured levels of transition metals placed likewise, HSE06 was 0.18 eV off on average (13% of the gap). That passed our check. Against 9 measured levels in insulators, which are less surely assigned, HSE06 gave a value for 7, and was 0.54 eV off on average (8% of the insulator's calculated gap), mostly too low. That missed our marks, but beat predicting no change between like cases. Against 36 measured valence offsets at insulators, HSE06 was 0.73 eV off on average (36% of their size), mostly too low. That missed our marks, but beat predicting no change between like cases. HSE06's isotropic hyperfine couplings were a median of 22% from 9 measured ones. That missed our marks, but beat predicting no change between like cases. On Al₂O₃ on Al₀.₂₅Ga₀.₇₅N(0001): The disorder of so small a cell leaves a built-in field of about 0.6 V/nm in the film, in HSE06, which shifts its levels with depth. The Al₂O₃ has partly ordered, following the crystal, with its O in five planes, so it is no true glass, though its band edges are taken as the glass's."}], "members": [{"member": "0%: interstitial H, 2.6 Å into the amorphous Al₂O₃ from interface 1, the Ga face, (0001), of GaN under Al₂O₃ (started beside O207), from the valence edge of GaN", "note": "In charge −1 the atoms ended in different forms in HSE06 and r²SCAN, so part of their difference is one of structure.", "HSE06": -2.19, "HISS": -2.62, "r²SCAN": -1.56}, {"member": "25%: interstitial H, 5.3 Å into the amorphous Al₂O₃ from interface 1, the Ga face, (0001), of Al₀.₂₅Ga₀.₇₅N under Al₂O₃ (started beside O207), from the valence edge of Al₀.₂₅Ga₀.₇₅N", "HSE06": -2.33, "HISS": -2.84}]}, {"quantity": "the formation energy of charge −1, in eV, with atoms exchanged with their elements and the Fermi level at the valence edge that each member names", "methods_and_checks": [{"for": ["0%: interstitial H, 3.3 Å into the amorphous Al₂O₃ from interface 1, the Ga face, (0001), of GaN under Al₂O₃ (started beside O207), from the valence edge of GaN"], "about": "Plane-wave PAW DFT, with waves that fade out about a cutoff of 510 eV and end at 561, the one k-point (¼, ¼, ¼) and 0.01 eV of Gaussian smearing. The meta-GGA r²SCAN and the screened hybrid HSE06 each relaxed all the atoms, at a fixed lattice. Each cell is a periodic stack of 200 to 350 atoms or so, and a charge's images are corrected for in a model of layered dielectrics. Each charge has the lowest form that a search found near that site with the charge kept at the defect. Where a level lies outside the stack's gap, one of its charges is only metastable, and may lie several eV over a form that gives its carrier to the bands. A layer's band edges are calculated apart, in the same functional on a k-mesh, and lined up by the potential at its inner atoms. They are the bulk material's, and lack a thin layer's confinement, though a monolayer's are those of the lone sheet. A crystal's have r²SCAN's shift from spin–orbit coupling, which nothing else has, and a glass's lie in the tails of its bands. Against 10 measured levels of dangling bonds at Si and SiC under SiO₂, HSE06 was 0.58 eV off on average (28% of the gap). That failed our check, as it did no better between like cases than predicting no change. On Si its +1/0 levels were on average 0.31 eV too low (28%), and its 0/−1 levels 0.13 eV too high (12%). On SiC those of a C adatom over a second-layer C, which may not be the measured centre, were 2.01 eV too high (62%). On the hollow site, which was tried afterwards, its +1/0 level was 0.43 eV too low (13%), and its 0/−1 level 0.92 eV too high (28%). Against 46 measured levels of main-group defects in bulk crystals, placed in the middle of such stacks' channels, HSE06 gave a value for 43, and was 0.13 eV off on average (7% of the gap). That missed our marks, but beat predicting no change between like cases. Against 24 measured levels of transition metals placed likewise, HSE06 was 0.18 eV off on average (13% of the gap). That passed our check. Against 9 measured levels in insulators, which are less surely assigned, HSE06 gave a value for 7, and was 0.54 eV off on average (8% of the insulator's calculated gap), mostly too low. That missed our marks, but beat predicting no change between like cases. Against 36 measured valence offsets at insulators, HSE06 was 0.73 eV off on average (36% of their size), mostly too low. That missed our marks, but beat predicting no change between like cases. HSE06's isotropic hyperfine couplings were a median of 22% from 9 measured ones. That missed our marks, but beat predicting no change between like cases. On Al₂O₃ on GaN(0001): The disorder of so small a cell leaves a built-in field of about 0.9 V/nm in the film, in HSE06, which shifts its levels with depth. The Al₂O₃ has partly ordered, following the crystal, with its O in five planes, so it is no true glass, though its band edges are taken as the glass's."}, {"for": ["25%: interstitial H, 3.4 Å into the amorphous Al₂O₃ from interface 1, the Ga face, (0001), of Al₀.₂₅Ga₀.₇₅N under Al₂O₃ (started beside O207), from the valence edge of Al₀.₂₅Ga₀.₇₅N"], "about": "Plane-wave PAW DFT, with waves that fade out about a cutoff of 510 eV and end at 561, the one k-point (¼, ¼, ¼) and 0.01 eV of Gaussian smearing. The meta-GGA r²SCAN and the screened hybrid HSE06 each relaxed all the atoms, at a fixed lattice. Each cell is a periodic stack of 200 to 350 atoms or so, and a charge's images are corrected for in a model of layered dielectrics. Each charge has the lowest form that a search found near that site with the charge kept at the defect. Where a level lies outside the stack's gap, one of its charges is only metastable, and may lie several eV over a form that gives its carrier to the bands. A layer's band edges are calculated apart, in the same functional on a k-mesh, and lined up by the potential at its inner atoms. They are the bulk material's, and lack a thin layer's confinement, though a monolayer's are those of the lone sheet. A crystal's have r²SCAN's shift from spin–orbit coupling, which nothing else has, and a glass's lie in the tails of its bands. Against 10 measured levels of dangling bonds at Si and SiC under SiO₂, HSE06 was 0.58 eV off on average (28% of the gap). That failed our check, as it did no better between like cases than predicting no change. On Si its +1/0 levels were on average 0.31 eV too low (28%), and its 0/−1 levels 0.13 eV too high (12%). On SiC those of a C adatom over a second-layer C, which may not be the measured centre, were 2.01 eV too high (62%). On the hollow site, which was tried afterwards, its +1/0 level was 0.43 eV too low (13%), and its 0/−1 level 0.92 eV too high (28%). Against 46 measured levels of main-group defects in bulk crystals, placed in the middle of such stacks' channels, HSE06 gave a value for 43, and was 0.13 eV off on average (7% of the gap). That missed our marks, but beat predicting no change between like cases. Against 24 measured levels of transition metals placed likewise, HSE06 was 0.18 eV off on average (13% of the gap). That passed our check. Against 9 measured levels in insulators, which are less surely assigned, HSE06 gave a value for 7, and was 0.54 eV off on average (8% of the insulator's calculated gap), mostly too low. That missed our marks, but beat predicting no change between like cases. Against 36 measured valence offsets at insulators, HSE06 was 0.73 eV off on average (36% of their size), mostly too low. That missed our marks, but beat predicting no change between like cases. HSE06's isotropic hyperfine couplings were a median of 22% from 9 measured ones. That missed our marks, but beat predicting no change between like cases. On Al₂O₃ on Al₀.₂₅Ga₀.₇₅N(0001): The disorder of so small a cell leaves a built-in field of about 0.6 V/nm in the film, in HSE06, which shifts its levels with depth. The Al₂O₃ has partly ordered, following the crystal, with its O in five planes, so it is no true glass, though its band edges are taken as the glass's."}], "members": [{"member": "0%: interstitial H, 3.3 Å into the amorphous Al₂O₃ from interface 1, the Ga face, (0001), of GaN under Al₂O₃ (started beside O207), from the valence edge of GaN", "note": "In charge −1 the atoms ended in different forms in HSE06 and r²SCAN, so part of their difference is one of structure.", "HSE06": 3.38, "HISS": 3.71, "r²SCAN": 2.83}, {"member": "25%: interstitial H, 3.4 Å into the amorphous Al₂O₃ from interface 1, the Ga face, (0001), of Al₀.₂₅Ga₀.₇₅N under Al₂O₃ (started beside O207), from the valence edge of Al₀.₂₅Ga₀.₇₅N", "HSE06": 3.71, "HISS": 4.11, "r²SCAN": 3.13}], "agreement": {"margin": 0.05, "all methods": {"on_each_member's_sign": {"agree": 2, "disagree": 0}, "on_each_pair's_order": {"agree": 1, "disagree": 0}}, "HISS against HSE06": {"on_each_member's_sign": {"agree": 2, "disagree": 0}, "on_each_pair's_order": {"agree": 1, "disagree": 0}, "mean_difference": 0.365, "mean_absolute_difference_as_percent_of_the_mean_size": 10.3, "mean_absolute_difference_in_changes_between_members_as_percent_of_their_mean_size": 21.2}, "r²SCAN against HSE06": {"on_each_member's_sign": {"agree": 2, "disagree": 0}, "on_each_pair's_order": {"agree": 1, "disagree": 0}, "mean_difference": -0.565, "mean_absolute_difference_as_percent_of_the_mean_size": 15.9, "mean_absolute_difference_in_changes_between_members_as_percent_of_their_mean_size": 9.1}}}, {"quantity": "the formation energy of charge 0, in eV, with atoms exchanged with their elements", "methods_and_checks": [{"for": ["0%: interstitial H, 3.7 Å into the amorphous Al₂O₃ from interface 1, the Ga face, (0001), of GaN under Al₂O₃ (started beside O207), from the valence edge of GaN"], "about": "Plane-wave PAW DFT, with waves that fade out about a cutoff of 510 eV and end at 561, the one k-point (¼, ¼, ¼) and 0.01 eV of Gaussian smearing. The meta-GGA r²SCAN and the screened hybrid HSE06 each relaxed all the atoms, at a fixed lattice. Each cell is a periodic stack of 200 to 350 atoms or so, and a charge's images are corrected for in a model of layered dielectrics. Each charge has the lowest form that a search found near that site with the charge kept at the defect. Where a level lies outside the stack's gap, one of its charges is only metastable, and may lie several eV over a form that gives its carrier to the bands. A layer's band edges are calculated apart, in the same functional on a k-mesh, and lined up by the potential at its inner atoms. They are the bulk material's, and lack a thin layer's confinement, though a monolayer's are those of the lone sheet. A crystal's have r²SCAN's shift from spin–orbit coupling, which nothing else has, and a glass's lie in the tails of its bands. Against 10 measured levels of dangling bonds at Si and SiC under SiO₂, HSE06 was 0.58 eV off on average (28% of the gap). That failed our check, as it did no better between like cases than predicting no change. On Si its +1/0 levels were on average 0.31 eV too low (28%), and its 0/−1 levels 0.13 eV too high (12%). On SiC those of a C adatom over a second-layer C, which may not be the measured centre, were 2.01 eV too high (62%). On the hollow site, which was tried afterwards, its +1/0 level was 0.43 eV too low (13%), and its 0/−1 level 0.92 eV too high (28%). Against 46 measured levels of main-group defects in bulk crystals, placed in the middle of such stacks' channels, HSE06 gave a value for 43, and was 0.13 eV off on average (7% of the gap). That missed our marks, but beat predicting no change between like cases. Against 24 measured levels of transition metals placed likewise, HSE06 was 0.18 eV off on average (13% of the gap). That passed our check. Against 9 measured levels in insulators, which are less surely assigned, HSE06 gave a value for 7, and was 0.54 eV off on average (8% of the insulator's calculated gap), mostly too low. That missed our marks, but beat predicting no change between like cases. Against 36 measured valence offsets at insulators, HSE06 was 0.73 eV off on average (36% of their size), mostly too low. That missed our marks, but beat predicting no change between like cases. HSE06's isotropic hyperfine couplings were a median of 22% from 9 measured ones. That missed our marks, but beat predicting no change between like cases. On Al₂O₃ on GaN(0001): The disorder of so small a cell leaves a built-in field of about 0.9 V/nm in the film, in HSE06, which shifts its levels with depth. The Al₂O₃ has partly ordered, following the crystal, with its O in five planes, so it is no true glass, though its band edges are taken as the glass's."}, {"for": ["25%: interstitial H, 3.8 Å into the amorphous Al₂O₃ from interface 1, the Ga face, (0001), of Al₀.₂₅Ga₀.₇₅N under Al₂O₃ (started beside O207), from the valence edge of Al₀.₂₅Ga₀.₇₅N"], "about": "Plane-wave PAW DFT, with waves that fade out about a cutoff of 510 eV and end at 561, the one k-point (¼, ¼, ¼) and 0.01 eV of Gaussian smearing. The meta-GGA r²SCAN and the screened hybrid HSE06 each relaxed all the atoms, at a fixed lattice. Each cell is a periodic stack of 200 to 350 atoms or so, and a charge's images are corrected for in a model of layered dielectrics. Each charge has the lowest form that a search found near that site with the charge kept at the defect. Where a level lies outside the stack's gap, one of its charges is only metastable, and may lie several eV over a form that gives its carrier to the bands. A layer's band edges are calculated apart, in the same functional on a k-mesh, and lined up by the potential at its inner atoms. They are the bulk material's, and lack a thin layer's confinement, though a monolayer's are those of the lone sheet. A crystal's have r²SCAN's shift from spin–orbit coupling, which nothing else has, and a glass's lie in the tails of its bands. Against 10 measured levels of dangling bonds at Si and SiC under SiO₂, HSE06 was 0.58 eV off on average (28% of the gap). That failed our check, as it did no better between like cases than predicting no change. On Si its +1/0 levels were on average 0.31 eV too low (28%), and its 0/−1 levels 0.13 eV too high (12%). On SiC those of a C adatom over a second-layer C, which may not be the measured centre, were 2.01 eV too high (62%). On the hollow site, which was tried afterwards, its +1/0 level was 0.43 eV too low (13%), and its 0/−1 level 0.92 eV too high (28%). Against 46 measured levels of main-group defects in bulk crystals, placed in the middle of such stacks' channels, HSE06 gave a value for 43, and was 0.13 eV off on average (7% of the gap). That missed our marks, but beat predicting no change between like cases. Against 24 measured levels of transition metals placed likewise, HSE06 was 0.18 eV off on average (13% of the gap). That passed our check. Against 9 measured levels in insulators, which are less surely assigned, HSE06 gave a value for 7, and was 0.54 eV off on average (8% of the insulator's calculated gap), mostly too low. That missed our marks, but beat predicting no change between like cases. Against 36 measured valence offsets at insulators, HSE06 was 0.73 eV off on average (36% of their size), mostly too low. That missed our marks, but beat predicting no change between like cases. HSE06's isotropic hyperfine couplings were a median of 22% from 9 measured ones. That missed our marks, but beat predicting no change between like cases. On Al₂O₃ on Al₀.₂₅Ga₀.₇₅N(0001): The disorder of so small a cell leaves a built-in field of about 0.6 V/nm in the film, in HSE06, which shifts its levels with depth. The Al₂O₃ has partly ordered, following the crystal, with its O in five planes, so it is no true glass, though its band edges are taken as the glass's."}], "members": [{"member": "0%: interstitial H, 3.7 Å into the amorphous Al₂O₃ from interface 1, the Ga face, (0001), of GaN under Al₂O₃ (started beside O207), from the valence edge of GaN", "note": "In charge −1 the atoms ended in different forms in HSE06 and r²SCAN, so part of their difference is one of structure.", "HSE06": 2.4, "HISS": 2.49, "r²SCAN": 2.29}, {"member": "25%: interstitial H, 3.8 Å into the amorphous Al₂O₃ from interface 1, the Ga face, (0001), of Al₀.₂₅Ga₀.₇₅N under Al₂O₃ (started beside O207), from the valence edge of Al₀.₂₅Ga₀.₇₅N", "HSE06": 2.29, "HISS": 2.39, "r²SCAN": 2.19}], "agreement": {"margin": 0.05, "all methods": {"on_each_member's_sign": {"agree": 2, "disagree": 0}, "on_each_pair's_order": {"agree": 1, "disagree": 0}}, "HISS against HSE06": {"on_each_member's_sign": {"agree": 2, "disagree": 0}, "on_each_pair's_order": {"agree": 1, "disagree": 0}, "mean_difference": 0.095, "mean_absolute_difference_as_percent_of_the_mean_size": 4.1, "mean_absolute_difference_in_changes_between_members_as_percent_of_their_mean_size": 9.1}, "r²SCAN against HSE06": {"on_each_member's_sign": {"agree": 2, "disagree": 0}, "on_each_pair's_order": {"agree": 1, "disagree": 0}, "mean_difference": -0.105, "mean_absolute_difference_as_percent_of_the_mean_size": 4.5, "mean_absolute_difference_in_changes_between_members_as_percent_of_their_mean_size": 9.1}}}, {"quantity": "the level +1/0, in eV over the valence edge that each member names", "methods_and_checks": [{"for": ["0%: interstitial H, in charge +1, 2.6 Å into the amorphous Al₂O₃ from interface 1, the Ga face, (0001), of GaN under Al₂O₃; in charge 0, 3.7 Å into the amorphous Al₂O₃ from interface 1, the Ga face, (0001), of GaN under Al₂O₃ (started beside O207), from the valence edge of GaN"], "about": "Plane-wave PAW DFT, with waves that fade out about a cutoff of 510 eV and end at 561, the one k-point (¼, ¼, ¼) and 0.01 eV of Gaussian smearing. The meta-GGA r²SCAN and the screened hybrid HSE06 each relaxed all the atoms, at a fixed lattice. Each cell is a periodic stack of 200 to 350 atoms or so, and a charge's images are corrected for in a model of layered dielectrics. Each charge has the lowest form that a search found near that site with the charge kept at the defect. Where a level lies outside the stack's gap, one of its charges is only metastable, and may lie several eV over a form that gives its carrier to the bands. A layer's band edges are calculated apart, in the same functional on a k-mesh, and lined up by the potential at its inner atoms. They are the bulk material's, and lack a thin layer's confinement, though a monolayer's are those of the lone sheet. A crystal's have r²SCAN's shift from spin–orbit coupling, which nothing else has, and a glass's lie in the tails of its bands. Against 10 measured levels of dangling bonds at Si and SiC under SiO₂, HSE06 was 0.58 eV off on average (28% of the gap). That failed our check, as it did no better between like cases than predicting no change. On Si its +1/0 levels were on average 0.31 eV too low (28%), and its 0/−1 levels 0.13 eV too high (12%). On SiC those of a C adatom over a second-layer C, which may not be the measured centre, were 2.01 eV too high (62%). On the hollow site, which was tried afterwards, its +1/0 level was 0.43 eV too low (13%), and its 0/−1 level 0.92 eV too high (28%). Against 46 measured levels of main-group defects in bulk crystals, placed in the middle of such stacks' channels, HSE06 gave a value for 43, and was 0.13 eV off on average (7% of the gap). That missed our marks, but beat predicting no change between like cases. Against 24 measured levels of transition metals placed likewise, HSE06 was 0.18 eV off on average (13% of the gap). That passed our check. Against 9 measured levels in insulators, which are less surely assigned, HSE06 gave a value for 7, and was 0.54 eV off on average (8% of the insulator's calculated gap), mostly too low. That missed our marks, but beat predicting no change between like cases. Against 36 measured valence offsets at insulators, HSE06 was 0.73 eV off on average (36% of their size), mostly too low. That missed our marks, but beat predicting no change between like cases. HSE06's isotropic hyperfine couplings were a median of 22% from 9 measured ones. That missed our marks, but beat predicting no change between like cases. On Al₂O₃ on GaN(0001): The disorder of so small a cell leaves a built-in field of about 0.9 V/nm in the film, in HSE06, which shifts its levels with depth. The Al₂O₃ has partly ordered, following the crystal, with its O in five planes, so it is no true glass, though its band edges are taken as the glass's."}, {"for": ["25%: interstitial H, in charge +1, 5.3 Å into the amorphous Al₂O₃ from interface 1, the Ga face, (0001), of Al₀.₂₅Ga₀.₇₅N under Al₂O₃; in charge 0, 3.8 Å into the amorphous Al₂O₃ from interface 1, the Ga face, (0001), of Al₀.₂₅Ga₀.₇₅N under Al₂O₃ (started beside O207), from the valence edge of Al₀.₂₅Ga₀.₇₅N"], "about": "Plane-wave PAW DFT, with waves that fade out about a cutoff of 510 eV and end at 561, the one k-point (¼, ¼, ¼) and 0.01 eV of Gaussian smearing. The meta-GGA r²SCAN and the screened hybrid HSE06 each relaxed all the atoms, at a fixed lattice. Each cell is a periodic stack of 200 to 350 atoms or so, and a charge's images are corrected for in a model of layered dielectrics. Each charge has the lowest form that a search found near that site with the charge kept at the defect. Where a level lies outside the stack's gap, one of its charges is only metastable, and may lie several eV over a form that gives its carrier to the bands. A layer's band edges are calculated apart, in the same functional on a k-mesh, and lined up by the potential at its inner atoms. They are the bulk material's, and lack a thin layer's confinement, though a monolayer's are those of the lone sheet. A crystal's have r²SCAN's shift from spin–orbit coupling, which nothing else has, and a glass's lie in the tails of its bands. Against 10 measured levels of dangling bonds at Si and SiC under SiO₂, HSE06 was 0.58 eV off on average (28% of the gap). That failed our check, as it did no better between like cases than predicting no change. On Si its +1/0 levels were on average 0.31 eV too low (28%), and its 0/−1 levels 0.13 eV too high (12%). On SiC those of a C adatom over a second-layer C, which may not be the measured centre, were 2.01 eV too high (62%). On the hollow site, which was tried afterwards, its +1/0 level was 0.43 eV too low (13%), and its 0/−1 level 0.92 eV too high (28%). Against 46 measured levels of main-group defects in bulk crystals, placed in the middle of such stacks' channels, HSE06 gave a value for 43, and was 0.13 eV off on average (7% of the gap). That missed our marks, but beat predicting no change between like cases. Against 24 measured levels of transition metals placed likewise, HSE06 was 0.18 eV off on average (13% of the gap). That passed our check. Against 9 measured levels in insulators, which are less surely assigned, HSE06 gave a value for 7, and was 0.54 eV off on average (8% of the insulator's calculated gap), mostly too low. That missed our marks, but beat predicting no change between like cases. Against 36 measured valence offsets at insulators, HSE06 was 0.73 eV off on average (36% of their size), mostly too low. That missed our marks, but beat predicting no change between like cases. HSE06's isotropic hyperfine couplings were a median of 22% from 9 measured ones. That missed our marks, but beat predicting no change between like cases. On Al₂O₃ on Al₀.₂₅Ga₀.₇₅N(0001): The disorder of so small a cell leaves a built-in field of about 0.6 V/nm in the film, in HSE06, which shifts its levels with depth. The Al₂O₃ has partly ordered, following the crystal, with its O in five planes, so it is no true glass, though its band edges are taken as the glass's."}], "members": [{"member": "0%: interstitial H, in charge +1, 2.6 Å into the amorphous Al₂O₃ from interface 1, the Ga face, (0001), of GaN under Al₂O₃; in charge 0, 3.7 Å into the amorphous Al₂O₃ from interface 1, the Ga face, (0001), of GaN under Al₂O₃ (started beside O207), from the valence edge of GaN", "note": "In HSE06 these two charges are never the lowest together. In charge −1 the atoms ended in different forms in HSE06 and r²SCAN, so part of their difference is one of structure.", "HSE06": 4.59, "HISS": 5.12, "TASK": 4.39, "r²SCAN": 3.85}, {"member": "25%: interstitial H, in charge +1, 5.3 Å into the amorphous Al₂O₃ from interface 1, the Ga face, (0001), of Al₀.₂₅Ga₀.₇₅N under Al₂O₃; in charge 0, 3.8 Å into the amorphous Al₂O₃ from interface 1, the Ga face, (0001), of Al₀.₂₅Ga₀.₇₅N under Al₂O₃ (started beside O207), from the valence edge of Al₀.₂₅Ga₀.₇₅N", "note": "In HSE06 these two charges are never the lowest together.", "HSE06": 4.62, "HISS": 5.23, "TASK": 4.28, "r²SCAN": 3.85}], "agreement": {"margin": 0.05, "HISS against HSE06": {"on_each_member's_sign": {"agree": 2, "disagree": 0}, "on_each_pair's_order": {"agree": 0, "disagree": 0, "too_close_to_tell": 1}, "mean_difference": 0.57, "mean_absolute_difference_as_percent_of_the_mean_size": 12.4, "mean_absolute_difference_in_changes_between_members_as_percent_of_their_mean_size": null}, "TASK against HSE06": {"on_each_member's_sign": {"agree": 2, "disagree": 0}, "on_each_pair's_order": {"agree": 0, "disagree": 0, "too_close_to_tell": 1}, "mean_difference": -0.27, "mean_absolute_difference_as_percent_of_the_mean_size": 5.9, "mean_absolute_difference_in_changes_between_members_as_percent_of_their_mean_size": null}, "r²SCAN against HSE06": {"on_each_member's_sign": {"agree": 2, "disagree": 0}, "on_each_pair's_order": {"agree": 0, "disagree": 0, "too_close_to_tell": 1}, "mean_difference": -0.755, "mean_absolute_difference_as_percent_of_the_mean_size": 16.4, "mean_absolute_difference_in_changes_between_members_as_percent_of_their_mean_size": null}}}, {"quantity": "the level +1/−1, in eV over the valence edge that each member names", "methods_and_checks": [{"for": ["0%: interstitial H, in charge +1, 2.6 Å into the amorphous Al₂O₃ from interface 1, the Ga face, (0001), of GaN under Al₂O₃; in charge −1, 3.3 Å into the amorphous Al₂O₃ from interface 1, the Ga face, (0001), of GaN under Al₂O₃ (started beside O207), from the valence edge of GaN"], "about": "Plane-wave PAW DFT, with waves that fade out about a cutoff of 510 eV and end at 561, the one k-point (¼, ¼, ¼) and 0.01 eV of Gaussian smearing. The meta-GGA r²SCAN and the screened hybrid HSE06 each relaxed all the atoms, at a fixed lattice. Each cell is a periodic stack of 200 to 350 atoms or so, and a charge's images are corrected for in a model of layered dielectrics. Each charge has the lowest form that a search found near that site with the charge kept at the defect. Where a level lies outside the stack's gap, one of its charges is only metastable, and may lie several eV over a form that gives its carrier to the bands. A layer's band edges are calculated apart, in the same functional on a k-mesh, and lined up by the potential at its inner atoms. They are the bulk material's, and lack a thin layer's confinement, though a monolayer's are those of the lone sheet. A crystal's have r²SCAN's shift from spin–orbit coupling, which nothing else has, and a glass's lie in the tails of its bands. Against 10 measured levels of dangling bonds at Si and SiC under SiO₂, HSE06 was 0.58 eV off on average (28% of the gap). That failed our check, as it did no better between like cases than predicting no change. On Si its +1/0 levels were on average 0.31 eV too low (28%), and its 0/−1 levels 0.13 eV too high (12%). On SiC those of a C adatom over a second-layer C, which may not be the measured centre, were 2.01 eV too high (62%). On the hollow site, which was tried afterwards, its +1/0 level was 0.43 eV too low (13%), and its 0/−1 level 0.92 eV too high (28%). Against 46 measured levels of main-group defects in bulk crystals, placed in the middle of such stacks' channels, HSE06 gave a value for 43, and was 0.13 eV off on average (7% of the gap). That missed our marks, but beat predicting no change between like cases. Against 24 measured levels of transition metals placed likewise, HSE06 was 0.18 eV off on average (13% of the gap). That passed our check. Against 9 measured levels in insulators, which are less surely assigned, HSE06 gave a value for 7, and was 0.54 eV off on average (8% of the insulator's calculated gap), mostly too low. That missed our marks, but beat predicting no change between like cases. Against 36 measured valence offsets at insulators, HSE06 was 0.73 eV off on average (36% of their size), mostly too low. That missed our marks, but beat predicting no change between like cases. HSE06's isotropic hyperfine couplings were a median of 22% from 9 measured ones. That missed our marks, but beat predicting no change between like cases. On Al₂O₃ on GaN(0001): The disorder of so small a cell leaves a built-in field of about 0.9 V/nm in the film, in HSE06, which shifts its levels with depth. The Al₂O₃ has partly ordered, following the crystal, with its O in five planes, so it is no true glass, though its band edges are taken as the glass's."}, {"for": ["25%: interstitial H, in charge +1, 5.3 Å into the amorphous Al₂O₃ from interface 1, the Ga face, (0001), of Al₀.₂₅Ga₀.₇₅N under Al₂O₃; in charge −1, 3.4 Å into the amorphous Al₂O₃ from interface 1, the Ga face, (0001), of Al₀.₂₅Ga₀.₇₅N under Al₂O₃ (started beside O207), from the valence edge of Al₀.₂₅Ga₀.₇₅N"], "about": "Plane-wave PAW DFT, with waves that fade out about a cutoff of 510 eV and end at 561, the one k-point (¼, ¼, ¼) and 0.01 eV of Gaussian smearing. The meta-GGA r²SCAN and the screened hybrid HSE06 each relaxed all the atoms, at a fixed lattice. Each cell is a periodic stack of 200 to 350 atoms or so, and a charge's images are corrected for in a model of layered dielectrics. Each charge has the lowest form that a search found near that site with the charge kept at the defect. Where a level lies outside the stack's gap, one of its charges is only metastable, and may lie several eV over a form that gives its carrier to the bands. A layer's band edges are calculated apart, in the same functional on a k-mesh, and lined up by the potential at its inner atoms. They are the bulk material's, and lack a thin layer's confinement, though a monolayer's are those of the lone sheet. A crystal's have r²SCAN's shift from spin–orbit coupling, which nothing else has, and a glass's lie in the tails of its bands. Against 10 measured levels of dangling bonds at Si and SiC under SiO₂, HSE06 was 0.58 eV off on average (28% of the gap). That failed our check, as it did no better between like cases than predicting no change. On Si its +1/0 levels were on average 0.31 eV too low (28%), and its 0/−1 levels 0.13 eV too high (12%). On SiC those of a C adatom over a second-layer C, which may not be the measured centre, were 2.01 eV too high (62%). On the hollow site, which was tried afterwards, its +1/0 level was 0.43 eV too low (13%), and its 0/−1 level 0.92 eV too high (28%). Against 46 measured levels of main-group defects in bulk crystals, placed in the middle of such stacks' channels, HSE06 gave a value for 43, and was 0.13 eV off on average (7% of the gap). That missed our marks, but beat predicting no change between like cases. Against 24 measured levels of transition metals placed likewise, HSE06 was 0.18 eV off on average (13% of the gap). That passed our check. Against 9 measured levels in insulators, which are less surely assigned, HSE06 gave a value for 7, and was 0.54 eV off on average (8% of the insulator's calculated gap), mostly too low. That missed our marks, but beat predicting no change between like cases. Against 36 measured valence offsets at insulators, HSE06 was 0.73 eV off on average (36% of their size), mostly too low. That missed our marks, but beat predicting no change between like cases. HSE06's isotropic hyperfine couplings were a median of 22% from 9 measured ones. That missed our marks, but beat predicting no change between like cases. On Al₂O₃ on Al₀.₂₅Ga₀.₇₅N(0001): The disorder of so small a cell leaves a built-in field of about 0.6 V/nm in the film, in HSE06, which shifts its levels with depth. The Al₂O₃ has partly ordered, following the crystal, with its O in five planes, so it is no true glass, though its band edges are taken as the glass's."}], "members": [{"member": "0%: interstitial H, in charge +1, 2.6 Å into the amorphous Al₂O₃ from interface 1, the Ga face, (0001), of GaN under Al₂O₃; in charge −1, 3.3 Å into the amorphous Al₂O₃ from interface 1, the Ga face, (0001), of GaN under Al₂O₃ (started beside O207), from the valence edge of GaN", "note": "In charge −1 the atoms ended in different forms in HSE06 and r²SCAN, so part of their difference is one of structure.", "HSE06": 2.78, "HISS": 3.16, "TASK": 2.34, "r²SCAN": 2.19}, {"member": "25%: interstitial H, in charge +1, 5.3 Å into the amorphous Al₂O₃ from interface 1, the Ga face, (0001), of Al₀.₂₅Ga₀.₇₅N under Al₂O₃; in charge −1, 3.4 Å into the amorphous Al₂O₃ from interface 1, the Ga face, (0001), of Al₀.₂₅Ga₀.₇₅N under Al₂O₃ (started beside O207), from the valence edge of Al₀.₂₅Ga₀.₇₅N", "HSE06": 3.02, "HISS": 3.47, "TASK": 2.49, "r²SCAN": 2.39}], "agreement": {"margin": 0.05, "HISS against HSE06": {"on_each_member's_sign": {"agree": 2, "disagree": 0}, "on_each_pair's_order": {"agree": 1, "disagree": 0}, "mean_difference": 0.415, "mean_absolute_difference_as_percent_of_the_mean_size": 14.3, "mean_absolute_difference_in_changes_between_members_as_percent_of_their_mean_size": 29.2}, "TASK against HSE06": {"on_each_member's_sign": {"agree": 2, "disagree": 0}, "on_each_pair's_order": {"agree": 1, "disagree": 0}, "mean_difference": -0.485, "mean_absolute_difference_as_percent_of_the_mean_size": 16.7, "mean_absolute_difference_in_changes_between_members_as_percent_of_their_mean_size": 37.5}, "r²SCAN against HSE06": {"on_each_member's_sign": {"agree": 2, "disagree": 0}, "on_each_pair's_order": {"agree": 1, "disagree": 0}, "mean_difference": -0.61, "mean_absolute_difference_as_percent_of_the_mean_size": 21.0, "mean_absolute_difference_in_changes_between_members_as_percent_of_their_mean_size": 16.7}}}, {"quantity": "the level 0/−1, in eV over the valence edge that each member names", "methods_and_checks": [{"for": ["0%: interstitial H, in charge 0, 3.7 Å into the amorphous Al₂O₃ from interface 1, the Ga face, (0001), of GaN under Al₂O₃; in charge −1, 3.3 Å into the amorphous Al₂O₃ from interface 1, the Ga face, (0001), of GaN under Al₂O₃ (started beside O207), from the valence edge of GaN"], "about": "Plane-wave PAW DFT, with waves that fade out about a cutoff of 510 eV and end at 561, the one k-point (¼, ¼, ¼) and 0.01 eV of Gaussian smearing. The meta-GGA r²SCAN and the screened hybrid HSE06 each relaxed all the atoms, at a fixed lattice. Each cell is a periodic stack of 200 to 350 atoms or so, and a charge's images are corrected for in a model of layered dielectrics. Each charge has the lowest form that a search found near that site with the charge kept at the defect. Where a level lies outside the stack's gap, one of its charges is only metastable, and may lie several eV over a form that gives its carrier to the bands. A layer's band edges are calculated apart, in the same functional on a k-mesh, and lined up by the potential at its inner atoms. They are the bulk material's, and lack a thin layer's confinement, though a monolayer's are those of the lone sheet. A crystal's have r²SCAN's shift from spin–orbit coupling, which nothing else has, and a glass's lie in the tails of its bands. Against 10 measured levels of dangling bonds at Si and SiC under SiO₂, HSE06 was 0.58 eV off on average (28% of the gap). That failed our check, as it did no better between like cases than predicting no change. On Si its +1/0 levels were on average 0.31 eV too low (28%), and its 0/−1 levels 0.13 eV too high (12%). On SiC those of a C adatom over a second-layer C, which may not be the measured centre, were 2.01 eV too high (62%). On the hollow site, which was tried afterwards, its +1/0 level was 0.43 eV too low (13%), and its 0/−1 level 0.92 eV too high (28%). Against 46 measured levels of main-group defects in bulk crystals, placed in the middle of such stacks' channels, HSE06 gave a value for 43, and was 0.13 eV off on average (7% of the gap). That missed our marks, but beat predicting no change between like cases. Against 24 measured levels of transition metals placed likewise, HSE06 was 0.18 eV off on average (13% of the gap). That passed our check. Against 9 measured levels in insulators, which are less surely assigned, HSE06 gave a value for 7, and was 0.54 eV off on average (8% of the insulator's calculated gap), mostly too low. That missed our marks, but beat predicting no change between like cases. Against 36 measured valence offsets at insulators, HSE06 was 0.73 eV off on average (36% of their size), mostly too low. That missed our marks, but beat predicting no change between like cases. HSE06's isotropic hyperfine couplings were a median of 22% from 9 measured ones. That missed our marks, but beat predicting no change between like cases. On Al₂O₃ on GaN(0001): The disorder of so small a cell leaves a built-in field of about 0.9 V/nm in the film, in HSE06, which shifts its levels with depth. The Al₂O₃ has partly ordered, following the crystal, with its O in five planes, so it is no true glass, though its band edges are taken as the glass's."}, {"for": ["25%: interstitial H, in charge 0, 3.8 Å into the amorphous Al₂O₃ from interface 1, the Ga face, (0001), of Al₀.₂₅Ga₀.₇₅N under Al₂O₃; in charge −1, 3.4 Å into the amorphous Al₂O₃ from interface 1, the Ga face, (0001), of Al₀.₂₅Ga₀.₇₅N under Al₂O₃ (started beside O207), from the valence edge of Al₀.₂₅Ga₀.₇₅N"], "about": "Plane-wave PAW DFT, with waves that fade out about a cutoff of 510 eV and end at 561, the one k-point (¼, ¼, ¼) and 0.01 eV of Gaussian smearing. The meta-GGA r²SCAN and the screened hybrid HSE06 each relaxed all the atoms, at a fixed lattice. Each cell is a periodic stack of 200 to 350 atoms or so, and a charge's images are corrected for in a model of layered dielectrics. Each charge has the lowest form that a search found near that site with the charge kept at the defect. Where a level lies outside the stack's gap, one of its charges is only metastable, and may lie several eV over a form that gives its carrier to the bands. A layer's band edges are calculated apart, in the same functional on a k-mesh, and lined up by the potential at its inner atoms. They are the bulk material's, and lack a thin layer's confinement, though a monolayer's are those of the lone sheet. A crystal's have r²SCAN's shift from spin–orbit coupling, which nothing else has, and a glass's lie in the tails of its bands. Against 10 measured levels of dangling bonds at Si and SiC under SiO₂, HSE06 was 0.58 eV off on average (28% of the gap). That failed our check, as it did no better between like cases than predicting no change. On Si its +1/0 levels were on average 0.31 eV too low (28%), and its 0/−1 levels 0.13 eV too high (12%). On SiC those of a C adatom over a second-layer C, which may not be the measured centre, were 2.01 eV too high (62%). On the hollow site, which was tried afterwards, its +1/0 level was 0.43 eV too low (13%), and its 0/−1 level 0.92 eV too high (28%). Against 46 measured levels of main-group defects in bulk crystals, placed in the middle of such stacks' channels, HSE06 gave a value for 43, and was 0.13 eV off on average (7% of the gap). That missed our marks, but beat predicting no change between like cases. Against 24 measured levels of transition metals placed likewise, HSE06 was 0.18 eV off on average (13% of the gap). That passed our check. Against 9 measured levels in insulators, which are less surely assigned, HSE06 gave a value for 7, and was 0.54 eV off on average (8% of the insulator's calculated gap), mostly too low. That missed our marks, but beat predicting no change between like cases. Against 36 measured valence offsets at insulators, HSE06 was 0.73 eV off on average (36% of their size), mostly too low. That missed our marks, but beat predicting no change between like cases. HSE06's isotropic hyperfine couplings were a median of 22% from 9 measured ones. That missed our marks, but beat predicting no change between like cases. On Al₂O₃ on Al₀.₂₅Ga₀.₇₅N(0001): The disorder of so small a cell leaves a built-in field of about 0.6 V/nm in the film, in HSE06, which shifts its levels with depth. The Al₂O₃ has partly ordered, following the crystal, with its O in five planes, so it is no true glass, though its band edges are taken as the glass's."}], "members": [{"member": "0%: interstitial H, in charge 0, 3.7 Å into the amorphous Al₂O₃ from interface 1, the Ga face, (0001), of GaN under Al₂O₃; in charge −1, 3.3 Å into the amorphous Al₂O₃ from interface 1, the Ga face, (0001), of GaN under Al₂O₃ (started beside O207), from the valence edge of GaN", "note": "In HSE06 these two charges are never the lowest together. In charge −1 the atoms ended in different forms in HSE06 and r²SCAN, so part of their difference is one of structure.", "HSE06": 0.97, "HISS": 1.21, "TASK": 0.29, "r²SCAN": 0.54}, {"member": "25%: interstitial H, in charge 0, 3.8 Å into the amorphous Al₂O₃ from interface 1, the Ga face, (0001), of Al₀.₂₅Ga₀.₇₅N under Al₂O₃; in charge −1, 3.4 Å into the amorphous Al₂O₃ from interface 1, the Ga face, (0001), of Al₀.₂₅Ga₀.₇₅N under Al₂O₃ (started beside O207), from the valence edge of Al₀.₂₅Ga₀.₇₅N", "note": "In HSE06 these two charges are never the lowest together.", "HSE06": 1.43, "HISS": 1.71, "TASK": 0.7, "r²SCAN": 0.93}], "agreement": {"margin": 0.05, "HISS against HSE06": {"on_each_member's_sign": {"agree": 2, "disagree": 0}, "on_each_pair's_order": {"agree": 1, "disagree": 0}, "mean_difference": 0.26, "mean_absolute_difference_as_percent_of_the_mean_size": 21.7, "mean_absolute_difference_in_changes_between_members_as_percent_of_their_mean_size": 8.7}, "TASK against HSE06": {"on_each_member's_sign": {"agree": 2, "disagree": 0}, "on_each_pair's_order": {"agree": 1, "disagree": 0}, "mean_difference": -0.705, "mean_absolute_difference_as_percent_of_the_mean_size": 58.8, "mean_absolute_difference_in_changes_between_members_as_percent_of_their_mean_size": 10.9}, "r²SCAN against HSE06": {"on_each_member's_sign": {"agree": 2, "disagree": 0}, "on_each_pair's_order": {"agree": 1, "disagree": 0}, "mean_difference": -0.465, "mean_absolute_difference_as_percent_of_the_mean_size": 38.7, "mean_absolute_difference_in_changes_between_members_as_percent_of_their_mean_size": 15.2}}}]}